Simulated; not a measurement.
{"step": "SiH3CH3* → SiH2CH3* + H*", "covered_by": "Cl*, 11 in the cell, or 9.5 a nm²", "face": "NiSi₂(111)", "about": "Part of a network of reactions for the thermal atomic layer deposition of NiSi2 on itself. The slab was cut from the crystal at rev-vdW-DF2's lattice (a = 5.437 Å), and is 10.9 Å thick, with its lowest 50% of atoms held and Si outermost. In rev-vdW-DF2 it had the lowest surface energy of 18 endings of 9 low-index faces that aren't polar, each in its smallest cell, at chemical potentials midway between those of the film's equilibria with its two neighbouring solids. In rev-vdW-DF2's tests of this slab with Cl, CO and an adatom, a finer k-mesh than the energies' moved an energy of adsorption by up to 0.02 eV (2.5%), a wider cell (where the site was the same) by 0.009 eV (1.1%), and more held layers by 0.01 eV (1.2%), where the percentages are of those energies' mean size.", "method": "Plane-wave PAW DFT in our DFT code. rev-vdW-DF2 made the structures and vibrations, from starts that learned potentials proposed, and r²SCAN+rVV10, optB88-vdW and RPBE are single points on those structures. optB88-vdW is close kin to rev-vdW-DF2, so their agreement shows little. RPBE has no dispersion, so it binds large fragments too weakly, to the slab and to each other. A star marks what is adsorbed. Energies are electronic, with no zero-point energy unless they say so. PET-MAD ran with D3 dispersion. The slab is Ni36Si72, with its lowest 54 atoms held, in a cell of 1.15 nm² by 30 Å, with a dipole correction. Its k-mesh is 2×2 shifted for structures and 3×3 shifted for energies, which are extrapolated from a Gaussian smearing of 0.2 eV. Each energy had a search for lower electronic states. rev-vdW-DF2's also tested for a magnet, and the other methods have spin only where it found one. In a bond or a structure the slab's atoms are marked (s) and the layer's (l), and z is from the slab's highest atom under the layer alone. Atoms count as bonded within 1.22 times the sum of their covalent radii plus 0.1 Å, and hollows of different stacking aren't told apart. Wavenumbers are with the slab held still, so by the reduced mass the stretch of a bond to one of its atoms is too low, by up to about half where that atom is much the lighter. The layer is held still too, so the stretch of a heavy atom's bond to one of its light atoms can be several times too low. The layer's copies are spectators, and whatever the equation names is added to them. Every structure has that same count, which stay whole on the slab but are arranged anew, and its energy is taken against the layer alone, as its own search arranged it, which needn't be the lowest way. What is added can squeeze the spectators into the rest of a small cell, which can cost more than on a wide face at this coverage. Only a metal atom that is added, bare or in a complex, may bond to spectators, and not if one of its ligands is their like. Any other bond to one counts as another species, and so as another step. Whether such a layer would form, or last at a process's temperature, isn't tested here. Each reactant and product is at its lowest found, in a cell of its own with the whole layer. But SiH3CH3* was sought by landing the free molecule, so a lower form may lie behind a barrier. A path may pass through such a form, and the values still count from the given one.", "the_layer_alone_in_rev-vdW-DF2": {"copies_by_their_bonds": {"Cl to 1 Si": 9, "Cl to 1 Ni and 1 Si": 2}, "it_rebuilds_the_face": "It moves atoms of the slab by up to about 1.1 Å."}, "search": "The learned potential PET-MAD began 18 scans and 40 guesses with the bonds half made, tried tops in 112 further arrangements of the spectators, and refined the lowest. DFT tried 2 of its lowest paths, and a lower one may exist. Moves between sites, of the spectators too, are taken to be faster than the step.", "known_errors": ["Against 15 barriers of small molecules on Ru, Rh, Ir and NiAl, derived from measurements (three are those of functionals that match molecular beams, one of them RPBE), the mean absolute error was 0.41 eV (46% of the mean size) in rev-vdW-DF2, 0.50 (55%) in r²SCAN+rVV10, 0.35 (39%) in optB88-vdW and 0.16 (18%) in RPBE. On average rev-vdW-DF2 put the 7 from the gas 0.56 eV (77%) too low, the 5 splittings on the surface 0.29 eV (31%) too low and the 3 recombinations 0.28 eV (22%) too high. In rev-vdW-DF2, 29 differences between them of over 0.2 eV (0.87 on average) were 58% off, and 86% had the right sign. So rev-vdW-DF2 missed our pass mark (0.2 eV and 25%, with differences under 50% off and 85% right in sign). RPBE met it. Trends between faces are barely tested. No measured case had a halogen, a precursor or a large ligand, or was on Mo or a silicide.", "That check is of clean faces. Among spectators only two values were checked, water's binding among O on Ru and CO's barrier to burning among O on Rh (with 0.44 of a layer, against the measured 0.5), and the mean absolute error was 0.18 eV (20% of the mean size) in rev-vdW-DF2, 0.33 (37%) in r²SCAN+rVV10, 0.18 (21%) in optB88-vdW and 0.27 (30%) in RPBE. These are too few for a pass.", "A lower arrangement may exist. A fragment that is no step's reactant has seldom had such a start.", "Of 161 random states and tops on covered faces, a search twice as long from another seed found one lower by over 0.1 eV for 29 (18%), by 1.12 eV at most, and only a higher one for 25. It found one for 1 of the 2 that had none.", "In 14 random cases with no spin in the narrower cells, VASP's r²SCAN+rVV10 gave the saddles' heights over their two ends within 0.008 eV of this program's on average (1.0% of their mean size), and 0.04 eV at worst."], "outcome": "The top is a saddle that was converged on DFT's forces, with a negative curvature along its mode. DFT relaxations from its two sides gave the structures before and after it. Those could stop at 0.05 eV/Å, so either may be a shelf and no true minimum.", "top_above_the_reactants_eV": {"covered": {"rev-vdW-DF2": 1.69, "r²SCAN+rVV10": 1.78, "optB88-vdW": 1.77, "RPBE": 2.65, "range": "0.96 eV, 49% of their mean size (0.09 eV without RPBE)"}, "clean": {"rev-vdW-DF2": 0.73, "r²SCAN+rVV10": 0.67, "optB88-vdW": 0.81, "RPBE": 0.88}}, "top_above_the_free_molecule_eV": {"covered": {"rev-vdW-DF2": 1.45, "r²SCAN+rVV10": 1.54, "optB88-vdW": 1.44, "RPBE": 2.78, "range": "1.34 eV, 74% of their mean size (0.10 eV without RPBE)", "signs": "agree"}, "clean": {"rev-vdW-DF2": 0.46, "r²SCAN+rVV10": 0.4, "optB88-vdW": 0.47, "RPBE": 1.02}}, "top_above_the_products_eV": {"covered": {"rev-vdW-DF2": 1.05, "r²SCAN+rVV10": 1.18, "optB88-vdW": 1.11, "RPBE": 1.0, "range": "0.18 eV, 17% of their mean size (0.13 eV without RPBE)"}, "clean": {"rev-vdW-DF2": 1.48, "r²SCAN+rVV10": 1.65, "optB88-vdW": 1.54, "RPBE": 1.49}}, "reaction_energy_eV": {"covered": {"rev-vdW-DF2": 0.64, "r²SCAN+rVV10": 0.6, "optB88-vdW": 0.67, "RPBE": 1.66, "range": "1.06 eV, 119% of their mean size (0.07 eV without RPBE)", "signs": "agree"}, "clean": {"rev-vdW-DF2": -0.75, "r²SCAN+rVV10": -0.98, "optB88-vdW": -0.73, "RPBE": -0.61}}, "rise_of_the_top_from_the_clean_face_eV": {"rev-vdW-DF2": 1.0, "r²SCAN+rVV10": 1.14, "optB88-vdW": 0.98, "RPBE": 1.75, "range": "0.77 eV, 63% of their mean size (0.16 eV without RPBE)", "signs": "agree"}, "rates": {"about": "By transition-state theory, at kT/h over the highest in free energy of the top and the two sides, with no tunnelling, diffusion or count of equivalent paths. Where two fragments meet, a constant is per site, and is to be multiplied by both coverages. The adsorbate's atoms vibrate harmonically on a rigid slab, with imaginary modes and those under 50 cm⁻¹ raised to that, which understates the entropy of what is loosely bound. They leave out the layer's own vibrations and the entropy of its arrangements.", "°C": [200, 300, 400], "forward": {"rev-vdW-DF2_zero_point_change_to_the_top_eV": -0.06, "rev-vdW-DF2_prefactor_over_the_top_at_300_°C_per_s": "1.1e+11", "log10_rate_constant_per_s": {"rev-vdW-DF2": [-6.4, -3.3, -1.2], "r²SCAN+rVV10": [-7.3, -4.1, -1.8], "optB88-vdW": [-7.2, -4.0, -1.8], "RPBE": [-16.6, -11.8, -8.4], "range": [10.2, 8.5, 7.2], "range_without_RPBE": [0.9, 0.8, 0.6]}}, "backward": {"rev-vdW-DF2_zero_point_change_to_the_top_eV": -0.09, "rev-vdW-DF2_prefactor_over_the_top_at_300_°C_per_s": "2.7e+13", "log10_rate_constant_per_s": {"rev-vdW-DF2": [3.1, 5.0, 6.3], "r²SCAN+rVV10": [1.7, 3.8, 5.3], "optB88-vdW": [2.5, 4.5, 5.9], "RPBE": [3.7, 5.4, 6.7], "range": [2.0, 1.6, 1.4], "range_without_RPBE": [1.4, 1.2, 1.0]}}, "from_the_gas": {"about": "Of an ideal gas that is trapped at every collision, and then either leaves or takes this step, on 15 sites a nm². It assumes a free way to where the path begins, which may be a ready hole in the layer, so the real chance may be orders of magnitude lower.", "collisions_per_site_and_s_at_10_Pa": [12000.0, 11000.0, 10000.0], "log10_chance_per_collision_if_the_way_in_is_free": {"rev-vdW-DF2": [-19.1, -16.3, -14.2], "r²SCAN+rVV10": [-20.0, -17.0, -14.9], "optB88-vdW": [-18.9, -16.1, -14.2], "RPBE": [-33.1, -27.9, -24.1], "range": [14.2, 11.8, 9.9], "range_without_RPBE": [1.1, 0.9, 0.7]}}}, "in_rev-vdW-DF2": {"apart": {"SiH3CH3*": "it lies clear of the slab", "SiH2CH3*": "Si to 1 Si", "H*": "H to 1 Ni and 1 Si"}, "along_the_path": {"before": {"eV_against_the_top_on_the_structures_mesh": -0.99, "parting_Si5–H6_Å": 1.53, "bonded": "no bond to the slab"}, "top": {"eV_against_the_top_on_the_structures_mesh": 0.0, "parting_Si5–H6_Å": 2.04, "bonded": "Si to 1 Si; H to 1 Si"}, "after": {"eV_against_the_top_on_the_structures_mesh": -0.69, "parting_Si5–H6_Å": 2.85, "bonded": "Si to 1 Si; H to 1 Ni and 1 Si"}}, "at_the_top": {"bonds_to_the_slab_Å": {"Si5–Si(s)": [2.75], "H6–Si(s)": [1.63]}, "own_bonds_Å": {"C1–H2": 1.1, "C1–H3": 1.11, "C1–H4": 1.09, "C1–Si5": 1.86, "Si5–H7": 1.48, "Si5–H8": 1.49}, "bader_charge_e": -0.1, "bader_charges_e": {"C1": -0.74, "H2": 0.04, "H3": 0.03, "H4": 0.06, "Si5": 2.26, "H6": -0.52, "H7": -0.63, "H8": -0.61}, "work_function_eV": {"the_layer_alone": 5.68, "with_it": 5.04}, "wavenumbers_cm-1": "985i 100 109 124 148 168 200 391 585 604 675 699 802 858 916 1229 1384 1400 1514 2178 2227 2929 3037 3100", "to_the_nearest_spectators_Å": ["H4–Cl(l) 2.64", "H4–Cl(l) 2.71", "H2–Cl(l) 2.73"], "structure_Å": "C1 0.00 0.00 3.24; H2 -0.80 0.73 3.41; H3 0.56 -0.13 4.18; H4 -0.43 -0.97 2.96; Si5 1.30 0.69 2.09; H6 0.37 1.34 0.39; H7 1.57 2.09 2.51; H8 2.55 -0.12 2.06; Si(s) 1.42 0.64 -0.66; Cl(l) -1.44 -1.61 0.61; Cl(l) 0.83 -3.15 1.96; Cl(l) -2.61 1.22 1.42"}}, "notes": ["The two faces' tops are bound in unlike ways, so their difference includes a change of path.", "In RPBE the reactant lies above the free molecule at this structure, so barriers and rates from that state mean little there."], "notes_on_the_results": {"doubts": ["SiH3CH3*, with the layer, moves an atom of the slab by about 1.06 Å, so it doesn't simply lie on the face as that was cut.", "SiH2CH3*, with the layer, moves an atom of the slab by about 1.1 Å, so it doesn't simply lie on the face as that was cut.", "H*, with the layer, moves an atom of the slab by about 1.37 Å, so it doesn't simply lie on the face as that was cut.", "The top, with the layer, moves an atom of the slab by about 1.1 Å, so it doesn't simply lie on the face as that was cut."]}, "run_times": ["a search for a fragment's layers with the learned potential PET-MAD (126 atoms): 3,204 s on 16 vCPUs (AMD EPYC).", "anneals by molecular dynamics, and relaxations with a learned potential, and not DFT (119 atoms): 71 s on one shared H100.", "relaxations with a learned potential, and not DFT (119 atoms): 1 s on one shared H100.", "rev-vdW-DF2 relaxation of a slab in our DFT code, 5 runs (119 atoms): 90 to 132 s each on 16 vCPUs (AMD EPYC).", "rev-vdW-DF2 single point on a slab in our DFT code, with a search for lower electronic states, 4 runs (119 to 127 atoms): 76 to 462 s each on 16 vCPUs (AMD EPYC, Intel Xeon).", "a search for a fragment's poses with the learned potential PET-MAD (116 atoms): 370 s on 16 vCPUs (AMD EPYC).", "a search for a step's saddles with the learned potential PET-MAD, 2 runs (116 to 127 atoms): 1,552 to 1,958 s each on 16 vCPUs (AMD EPYC).", "a search for a fragment's poses among spectators with the learned potential PET-MAD (127 atoms): 1,087 s on 16 vCPUs (AMD EPYC).", "rev-vdW-DF2 search for a saddle and its ends in our DFT code, with the learned potential PET-MAD choosing the steps (127 atoms): 619 s on 16 vCPUs (AMD EPYC).", "r²SCAN+rVV10 single point on a slab in our DFT code, with a search for lower electronic states, 2 runs (119 to 127 atoms): 198 to 258 s each on 16 vCPUs (AMD EPYC).", "optB88-vdW single point on a slab in our DFT code, with a search for lower electronic states, 2 runs (119 to 127 atoms): 74 to 102 s each on 16 vCPUs (AMD EPYC).", "RPBE single point on a slab in our DFT code, with a search for lower electronic states, 2 runs (119 to 127 atoms): 58 to 59 s each on 16 vCPUs (AMD EPYC).", "rev-vdW-DF2 force constants of an adsorbate by finite differences in our DFT code, 2 runs (127 atoms): 469 to 749 s each on 16 vCPUs (AMD EPYC, Intel Xeon)."]}